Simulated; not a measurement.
{"formula": "C6H7BrN2O3Pb", "space_group": "P2_1/c", "property": "effective masses", "method": {"name": "r²SCAN+rVV10 without spin–orbit coupling or phonons, as the bare bands' conductivity masses, averaged over each edge's carriers at 300 K", "program": "The DFT code and BoltzTraP2 26.3.1"}, "notes": ["The layers lie in the ab plane.", "A carrier's mass is the harmonic mean over directions.", "The distance to the next band is the least at one k-point, among the states within 0.1 eV of the edge.", "A density-of-states mass gives the effective density of states at 300 K, and can lie under the conductivity mass where a band isn't parabolic.", "Spin–orbit coupling on its heavy atoms can change the masses markedly.", "Values are capped at 50 mₑ. A heavier mass is only rough, and the interpolation's noise can make it far too light.", "Coordinates of k are in the reciprocal axes of the conventional cell.", "The remaining notes are on the crystal's structure and ground state.", "The gap in r²SCAN+rVV10 is typically 20 to 30% too narrow, by our tests."], "caution": "Some of these results are doubtful; see the notes after them.", "values": {"electron_mass_mₑ": 14, "electron_masses_by_direction_mₑ": {"along b": 5.4, "along a": 41, "normal to the ab plane": "over 50"}, "electron_mass_within_layers_mₑ": 9.6, "electron_density_of_states_mass_mₑ": 12, "effective_density_of_conduction_states_at_300_K_per_cm3": 9.9e+20, "conduction_bottom_at": "Γ", "distance_to_the_next_conduction_band_eV": 0.0, "hole_mass_mₑ": 1.6, "hole_masses_by_direction_mₑ": {"along b": 1.2, "along a": 1.3, "normal to the ab plane": 4.4}, "hole_mass_within_layers_mₑ": 1.3, "hole_density_of_states_mass_mₑ": 1.6, "effective_density_of_valence_states_at_300_K_per_cm3": 5.1e+19, "valence_top_at": "Γ", "distance_to_the_next_valence_band_eV": 0.0}, "structure": {"cell": {"a": 7.499, "b": 6.69, "c": 18.807, "beta": 96.97}, "sites": [["Pb", "4e", 0.2022, 0.2328, 0.2174], ["C", "4e", 0.038, 0.0861, 0.8611], ["C", "4e", 0.132, 0.2306, 0.393], ["C", "4e", 0.1467, 0.1944, 0.4662], ["C", "4e", 0.2732, 0.5665, 0.877], ["C", "4e", 0.2844, 0.6065, 0.9505], ["C", "4e", 0.3624, 0.7054, 0.4829], ["O", "4e", 0.0187, 0.0704, 0.7929], ["O", "4e", 0.0185, 0.039, 0.0981], ["O", "4e", 0.2337, 0.5459, 0.1387], ["N", "4e", 0.1979, 0.1002, 0.3492], ["N", "4e", 0.2223, 0.0276, 0.4943], ["H", "4e", 0.0954, 0.1992, 1.0023], ["H", "4e", 0.237, -0.0262, 0.5867], ["H", "4e", 0.2574, 0.6191, 0.5047], ["H", "4e", 0.3263, 0.6711, 0.8406], ["H", "4e", 0.3149, 0.6554, 0.1542], ["H", "4e", 0.4208, 0.6147, 0.4436], ["H", "4e", 0.4647, 0.7384, 0.5279], ["Br", "4e", 0.491, 0.5616, 0.6885]], "relaxed_in": "r²SCAN+rVV10", "starting_structure": "a measured one from the Crystallography Open Database"}, "ground_state": {"method": "r²SCAN+rVV10", "program": "dft", "energy_above_hull_meV_per_atom": 172, "magnetic_order": "none"}, "notes_on_the_results": {"notes": ["Electrons, whose edge lies at Γ: 5.42 mₑ along b, 40.8 along a and 300 normal to the ab plane, with a harmonic mean of 14.1. Within the layers the mass runs from 5.42 mₑ along b to 40.8 along a, with a harmonic mean of 9.58. Their density-of-states mass, with all bands and valleys, is 11.6 mₑ. At the edge's own wavevector, the next band lies 0.01 eV higher. Among the states within 0.1 eV of the edge, that vertical distance falls to zero.", "With spin–orbit coupling the conduction bottom is at a point near k = (0.23, 0.04, 0.42), so the electrons' masses may differ from these.", "The remaining notes are on the crystal's structure and ground state.", "The crystal's relaxation moved far from the starting structure."], "on_the_method": {"known_error": "We have no test on bands as narrow as its electrons', whose masses depend strongly on the functional, and whose real carriers often hop as small polarons, while in our tests the holes' masses of nine semiconductors were 13% off HSE06's."}}, "run_times": {"this_property": ["r²SCAN+rVV10 single point with band energies, 6 runs (80 atoms, 12 k-points): from 8 s (bands at 1 k-point) to 2.1 min (bands at 320 k-points) on 16 vCPUs (AMD EPYC), summing to 6.2 min.", "BoltzTraP2, band interpolation and Boltzmann transport (80 atoms, 8 bands, 200 irreducible k-points): 4 s on 4 vCPUs (AMD EPYC).", "Together these used 99 vCPU-minutes."]}}